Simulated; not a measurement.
{"formula": "La4Pd2N", "space_group": "C2/m", "property": "magnetic moments under pressure", "method": {"name": "r²SCAN, from cells of slightly less and more volume with the shape and atoms relaxed, at 0 K", "program": "dft", "known_error": "In our tests of r²SCAN on three strongly magnetic metals, the net moment's fall with pressure was within 12% of the measured one in two of them, but three times too small in YFe₂, and in 29 crystals whose d ln m/d ln V was 1 or more, another meta-GGA found no magnetic order in half, and typically differed by a factor of two in the rest."}, "caution": "The crystal's structure or ground state is in some doubt; see the notes after the results.", "structure": {"cell": {"a": 13.338, "b": 3.875, "c": 8.387, "beta": 125.38}, "sites": [["La", "4i", 0.0858, 0, 0.3674], ["La", "4i", 0.3488, 0, 0.9353], ["Pd", "4i", 0.3734, 0, 0.3154], ["N", "2a", 0, 0, 0]], "relaxed_in": "r²SCAN", "starting_structure": "a calculated one from the Alexandria database"}, "values": {"log_moment_slope_with_log_volume": 2.1, "hydrostatic_bulk_modulus_GPa": 62.3}, "ground_state": {"method": "r²SCAN", "program": "dft", "energy_above_hull_meV_per_atom": 40, "magnetic_order": "antiferromagnetic", "kind_of_order_is_decided_in_this_method": false}, "notes_on_the_results": {"notes": ["With 2% less and more volume (steps of 0.02 in ln V), and the shape and atoms relaxed, in the same magnetic order, the pressure changes by +1.29 and −1.20 GPa, which is a bulk modulus of 62.3 GPa. Each 1% of volume changes a by 0.40%, b by 0.35% and c by 0.28%, and the angles too.", "The integral of the spin density's size, which is 0.23 μB per atom, changes by −4.52% when squeezed and by +3.89% when stretched, so d ln m/d ln V is 2.10.", "The remaining notes are on the crystal's structure and ground state.", "The magnetic order is undecided, since the lowest states are too close to rank with confidence. Only some starts reach its moments, and DFT often gives such a metal moments that the real one lacks, so this one's may not be real."]}, "run_times": {"this_property": ["r²SCAN relaxation in a fixed cell, 7 runs (14 atoms, 264 k-points, spin-polarised): from 35 s (2 steps) to 3.4 min (4 steps) on 16 vCPUs, summing to 11 min."]}}